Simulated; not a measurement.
{"formula": "Cs2Sn3Se7", "space_group": "C2/c", "property": "electric field gradients and quadrupole couplings", "method": {"name": "r²SCAN+rVV10", "program": "dft", "known_error": "In our tests on 74 crystals, 83 quadrupole couplings of various elements lay typically 10% from the measured ones, and within 25% four times in five, though small ones can be far off."}, "notes": ["The gradients are for atoms at rest. Vzz is the tensor's principal value of largest size. A coupling is the size of eQVzz/h, for the isotope's tabulated quadrupole moment Q (Stone, IAEA, INDC(NDS)-0833, 2021). A site's number counts its element's sites in the structure's order.", "Spin–orbit coupling is left out, which can move the gradients at and beside Sn. In our tests it moved some heavy elements' by next to nothing, and Bi's in Bi₂Se₃ by over half.", "The remaining notes are on the crystal's structure and ground state.", "The gap in r²SCAN+rVV10 is typically 20 to 30% too narrow, by our tests."], "caution": "Some of these results are doubtful; see the notes after them.", "structure": {"cell": {"a": 23.399, "b": 13.546, "c": 14.493, "beta": 110.85}, "sites": [["Cs", "8f", 0.0985, 0.0866, 0.448], ["Cs", "8f", 0.1635, 0.3824, 0.9314], ["Sn", "8f", 0.0733, 0.1463, 0.7376], ["Sn", "8f", 0.1918, 0.0465, 0.2465], ["Sn", "8f", 0.2283, 0.2237, 0.7288], ["Se", "8f", 0.0424, 0.175, 0.8871], ["Se", "8f", 0.0734, 0.0308, 0.1697], ["Se", "8f", 0.1156, 0.2833, 0.6566], ["Se", "8f", 0.1917, 0.1101, 0.8633], ["Se", "8f", 0.194, 0.1946, 0.1227], ["Se", "8f", 0.2441, 0.1554, 0.396], ["Se", "8f", 0.2473, 0.06, 0.6558]], "relaxed_in": "r²SCAN+rVV10", "starting_structure": "a calculated one from the Open Quantum Materials Database"}, "values": {"sites": {"Cs1": {"Vzz_1e21_V_per_m2": 3.51, "asymmetry": 0.69, "Vzz_axis": "at 54° to its shortest bond (to Se)", "isotope": "133Cs", "quadrupole_coupling_size_MHz": 0.291, "highest_NQR_line_MHz": 0.059}, "Cs2": {"Vzz_1e21_V_per_m2": 4.27, "asymmetry": 0.63, "Vzz_axis": "at 81° to its shortest bond (to Se)", "isotope": "133Cs", "quadrupole_coupling_size_MHz": 0.354, "highest_NQR_line_MHz": 0.073}, "Sn1": {"Vzz_1e21_V_per_m2": -4.64, "asymmetry": 0.68}, "Sn2": {"Vzz_1e21_V_per_m2": -5.48, "asymmetry": 0.22}, "Sn3": {"Vzz_1e21_V_per_m2": -6.79, "asymmetry": 0.72}, "Se1": {"Vzz_1e21_V_per_m2": -28.4, "asymmetry": 0.78}, "Se2": {"Vzz_1e21_V_per_m2": -29.0, "asymmetry": 0.69}, "Se3": {"Vzz_1e21_V_per_m2": -29.6, "asymmetry": 0.7}, "Se4": {"Vzz_1e21_V_per_m2": 5.66, "asymmetry": 0.77}, "Se5": {"Vzz_1e21_V_per_m2": -28.3, "asymmetry": 0.93}, "Se6": {"Vzz_1e21_V_per_m2": -29.3, "asymmetry": 0.8}, "Se7": {"Vzz_1e21_V_per_m2": -30.9, "asymmetry": 0.7}}}, "ground_state": {"method": "r²SCAN+rVV10", "program": "dft", "energy_above_hull_meV_per_atom": 33, "magnetic_order": "none"}, "notes_on_the_results": {"notes": ["Where the asymmetry is near 1, Vzz's sign and axis say little."]}, "run_times": {"this_property": ["r²SCAN+rVV10 single point with electric field gradients (48 atoms, 24 k-points): 51 s on 16 vCPUs (AMD EPYC)."]}}